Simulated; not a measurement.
{"formula": "Sc5ZrNi4", "space_group": "P4/mmm", "property": "surface energy and work function", "of": {"face": "(0 0 1)", "terminations": ["Zr, with Sc at 2.36 Å beneath it as cut", "Sc, with Ni at 1.57 Å, Sc at 3.12 Å, Ni at 4.69 Å, Sc at 6.27 Å, Ni at 7.85 Å, Sc at 9.42 Å and Ni at 10.97 Å beneath it as cut"]}, "method": {"name": "r²SCAN on a slab", "program": "dft", "known_error": "In our r²SCAN tests on four faces of Fe and Ni, work functions were 0.25 to 1.0 eV too low, and Fe's mean surface energy matched measurement; other magnets' are untested."}, "notes": ["The slab was started in the crystal's magnetic order, and no other was tried at the face.", "The surface stress is rough: in our test on one face of a metal, it went from 0.8 to 1.9 N/m with the mesh and the thickness.", "The cut breaks 40.1 Sc–Zr (3.25 Å) bonds per nm², for the two new faces together.", "The slab's two sides differ, so its energy and stress are their means, and any pair of numbers is in the order of the terminations.", "The slab is bare and stoichiometric. A learned potential (PET-OMat) chose its cut and starting positions, from which r²SCAN relaxed it, with its middle held. A reconstruction may have been missed, and no other thickness was tried."], "caution": "The crystal's structure or ground state is in some doubt; see the notes after the results.", "structure": {"cell": {"a": 3.158, "c": 17.252}, "sites": [["Sc", "1a", 0, 0, 0], ["Sc", "2g", 0, 0, 0.1826], ["Sc", "2g", 0, 0, 0.3634], ["Zr", "1d", 0.5, 0.5, 0.5], ["Ni", "2h", 0.5, 0.5, 0.0914], ["Ni", "2h", 0.5, 0.5, 0.2727]], "relaxed_in": "r²SCAN", "starting_structure": "a calculated one from the Alexandria database", "slab": {"atoms": 20, "thickness_A": 17.3, "surface_cell": {"a": 4.47, "b": 4.47, "gamma": 90.0}}}, "values": {"mean_surface_energy_J_per_m2": 1.4, "work_function_eV": [4.02, 3.51], "mean_tensile_surface_stress_averaged_over_directions_N_per_m": 1.3, "outer_atoms_move_out_from_slab_middle_A": [{"Zr": -0.15}, {"Sc": -0.05}]}, "ground_state": {"method": "r²SCAN", "program": "dft", "energy_above_hull_meV_per_atom": 38, "magnetic_order": "antiferromagnetic", "kind_of_order_is_decided_in_this_method": false}, "notes_on_the_results": {"notes": ["The remaining notes are on the crystal's structure and ground state.", "The magnetic order is undecided, since the lowest states are too close to rank with confidence. Only some starts reach its moments, and DFT often gives such a metal moments that the real one lacks, so this one's may not be real."]}, "run_times": {"this_property": ["The learned potential PET-OMat, first guess at the structure, which DFT may not use (20 atoms): 9 s on 4 vCPUs (AMD EPYC).", "The learned potential PET-OMat, screening and relaxations of candidate slabs, 4 runs: from 63 s (at most 100 atoms, 3 faces) to 3.6 min (at most 96 atoms, 7 faces) on 16 vCPUs, summing to 7.7 min.", "r²SCAN relaxation in a fixed cell, 3 runs (spin-polarised, cell with vacuum): from 88 s (20 atoms, 81 k-points, 4 steps) to 28 min (80 atoms, 18 k-points, 5 steps) on 16 vCPUs, summing to 52 min.", "r²SCAN relaxation in a fixed cell (80 atoms, 18 k-points, spin-polarised, cell with vacuum, 7 steps): 20 min on 32 vCPUs (AMD EPYC).", "r²SCAN single point, 7 runs (spin-polarised): from 2.4 min (20 atoms, 169 k-points, cell with vacuum) to 53 min (80 atoms, 36 k-points, cell with vacuum) on 16 vCPUs (Intel Xeon), summing to 2.0 h.", "Together these used 58 vCPU-hours.", "These runs were for 4 cuts of its faces together."]}}